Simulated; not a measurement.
{"formula": "KNaGa2Br8", "space_group": "R-3", "property": "Bader charges", "method": {"name": "r²SCAN+rVV10, with Bader's analysis of the density", "program": "our DFT code", "known_error": "In our tests on over 100 crystals, our DFT code's and VASP's mean charges of an element differed by 0.01 e in the median, and by about 0.3 e at most, in perchlorates, where our DFT code's match a calculation with all the electrons."}, "notes": ["A Bader charge is not an oxidation state: in a salt it's usually smaller, and in an alloy it also counts how the atoms share the space.", "Our own script averages the atoms' charges, and gives any maximum of the density on a bond between two like atoms of a non-metal or metalloid to those atoms.", "The remaining notes are on the crystal's structure and ground state.", "The gap of a halide in r²SCAN+rVV10 is typically 25 to 35% too narrow, by our tests."], "structure": {"cell": {"a": 6.733, "c": 28.533}, "sites": [["K", "3a", 0, 0, 0], ["Na", "3b", 0, 0, 0.5], ["Ga", "6c", 0, 0, 0.2527], ["Br", "6c", 0, 0, 0.3342], ["Br", "18f", 0.0103, 0.3615, 0.5605]], "relaxed_in": "r²SCAN+rVV10", "starting_structure": "a calculated one from the Alexandria database"}, "values": {"mean_charges_e": {"K": 0.9, "Na": 0.88, "Ga": 1.4, "Br": -0.57}, "mean_basin_volumes_Å3": {"K": 25.2, "Na": 9.8, "Ga": 12.6, "Br": 39.2}}, "ground_state": {"method": "r²SCAN+rVV10", "program": "our DFT code", "energy_above_hull_meV_per_atom": 7, "magnetic_order": "none"}, "run_times": {"this_property": ["Our DFT code, r²SCAN+rVV10 single point with Bader charges (12 atoms, 108 k-points): 27 s on 4 vCPUs (Intel Xeon)."]}}